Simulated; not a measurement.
{"material": "amorphous Mg₀.₇Ta₀.₃O₁.₄₅ on Ge", "family": "amorphous insulators on silicon, germanium and other cubic channels", "design": {"channel": "Ge", "host": "Mg", "guest": "Ta", "share": 0.3, "nitrogen": 0}, "what": "one periodic stack of amorphous Mg₀.₇Ta₀.₃O₁.₄₅ and Ge(001), with two interfaces", "formula": "Mg42Ta18Ge88O103", "method": "A stack is periodic, with two abrupt interfaces on Ge(001), and has no native oxide, interlayer, hydrogen or fixed charge. The insulator has just enough extra anions to take the electrons of the faces' cut bonds. The insulator was melted and quenched between the faces by the learned potential PET-MAD, with every mass set to 25 u, under restraints that keep the channel whole, its back bonds free of anions, the anions apart and the film unpolarised. Then r²SCAN relaxed it for up to about eight steps at one k-point, with the channel's inner planes held, and lined up the two sides by the potentials at their atoms. The insulator's edges are medians over 6 cells of the glass alone, which PET-MAD quenched and r²SCAN relaxed. They are from PBE0 with 1/ε∞ of exact exchange, in one snapshot of PET-MAD's zero-point and 300 K vibrations. The channel's edges are HSE06's at r²SCAN's lattice, with the valence edge raised as spin–orbit coupling raises r²SCAN's. The code is our DFT code, but for the channel's lattice and spin–orbit shift and the glass's ε∞, which are VASP's.", "check_against_measurements": {"summary": "This method failed its check, against internal photoemission from one group on 12 channels and photoemission from seven groups on silicon. Between channels, a change in the insulator's conduction edge over the channel's valence edge was 0.68 eV off (root mean square), where 0.5 was allowed and predicting no change gives 0.70. A change of insulator was 0.69 eV off for electrons, against 0.64, and 0.87 for holes, against 0.92. Without silica, both were about twice as far off as predicting no change. Against internal photoemission, the conduction edges of insulators other than silica lay 0.5 eV too low on silicon, on average, and 0.5 eV too high on germanium. Barriers for holes were 0.7 eV too high on average, and Al₂O₃'s and HfO₂'s on silicon 0.9 to 2.3 eV too high. Nine of the alloy channels weren't compared, SiGe among them. The channel's gap, which the barrier for electrons subtracts, is unchecked, as are the density, the permittivity and the bonds.", "properties": {}}, "caveats": ["The potential feels no long-range field, and it sets where the ions near the interface end up, and so the interface's dipole. Melting eight pairs again in r²SCAN moved their mean barriers by up to 0.7 eV, and the standard errors leave that out.", "A stack has a gap if r²SCAN gives it over 0.3 eV at its one k-point. The others are averaged in, and the mean is unsound if they are the majority.", "By our own rule, a cell is partly crystallised if its cations' strongest Bragg peak is over half a perfect crystal's. Glassy ones have 0.15 to 0.4 of it, and some lie between.", "The hybrid's gaps of these glasses can miss those of real films by about 2 eV either way. Silica's is 9.9 eV against a measured 8.9 (Afanas'ev and Stesmans, 2000)."], "this_stack": {"electron_barrier_ev": 2.776, "hole_barrier_ev": 2.849, "r2scan_gap_at_one_k_point_ev": 0.856}, "mean_of_all_stacks": {"electron_barrier_ev": 2.639, "hole_barrier_ev": 2.986, "percent_with_a_gap": 90.0}, "partly_crystallised": false, "strongest_bragg_peak_of_the_cations": 0.18, "mean_atom_of_the_channel_faces": {"bonds_to_insulator_anions": 2.0, "bonds_to_insulator_cations": 0.125, "bonds_along_the_face": 0.0, "share_with_under_four_bonds": 0.0}, "largest_force_left_ev_angstrom": 0.085, "quench_ps": 14.1, "structure_from_learned_potential": {"lattice_angstrom": [[11.361, 0.0, 0.0], [0.0, 11.361, 0.0], [0.0, 0.0, 33.075]], "sites_fractional": [["Ge", 0.0357, 0.037, 0.4279], ["Ge", 0.2886, 0.2801, 0.435], ["Ge", 0.0014, 0.4889, 0.4327], ["Ge", 0.2572, 0.7843, 0.4317], ["Ge", 0.4836, 0.9796, 0.4306], ["Ge", 0.7854, 0.2733, 0.4281], ["Ge", 0.4959, 0.4988, 0.4175], ["Ge", 0.6946, 0.7039, 0.4257], ["Ge", 0.1382, 0.3784, 0.3891], ["Ge", 0.3837, 0.1305, 0.3893], ["Ge", 0.127, 0.8854, 0.3855], ["Ge", 0.3633, 0.6374, 0.3864], ["Ge", 0.6352, 0.3717, 0.3842], ["Ge", 0.8867, 0.1317, 0.3851], ["Ge", 0.6172, 0.87, 0.3857], ["Ge", 0.8742, 0.6242, 0.3902], ["Ge", 0.0086, 0.2565, 0.3435], ["Ge", 0.2547, 0.0077, 0.3442], ["Ge", 0.9986, 0.7523, 0.346], ["Ge", 0.2503, 0.5045, 0.3439], ["Ge", 0.5044, 0.2493, 0.3438], ["Ge", 0.7522, 0.0004, 0.3457], ["Ge", 0.4955, 0.7501, 0.3423], ["Ge", 0.7568, 0.5024, 0.3434], ["Ge", 0.125, 0.125, 0.3005], ["Ge", 0.375, 0.375, 0.3005], ["Ge", 0.125, 0.625, 0.3005], ["Ge", 0.375, 0.875, 0.3005], ["Ge", 0.625, 0.125, 0.3005], ["Ge", 0.875, 0.375, 0.3005], ["Ge", 0.625, 0.625, 0.3005], ["Ge", 0.875, 0.875, 0.3005], ["Ge", 0.0, 0.0, 0.2576], ["Ge", 0.25, 0.25, 0.2576], ["Ge", 0.0, 0.5, 0.2576], ["Ge", 0.25, 0.75, 0.2576], ["Ge", 0.5, 0.0, 0.2576], ["Ge", 0.75, 0.25, 0.2576], ["Ge", 0.5, 0.5, 0.2576], ["Ge", 0.75, 0.75, 0.2576], ["Ge", 0.125, 0.375, 0.2147], ["Ge", 0.375, 0.125, 0.2147], ["Ge", 0.125, 0.875, 0.2147], ["Ge", 0.375, 0.625, 0.2147], ["Ge", 0.625, 0.375, 0.2147], ["Ge", 0.875, 0.125, 0.2147], ["Ge", 0.625, 0.875, 0.2147], ["Ge", 0.875, 0.625, 0.2147], ["Ge", 0.0, 0.25, 0.1717], ["Ge", 0.25, 0.0, 0.1717], ["Ge", 0.0, 0.75, 0.1717], ["Ge", 0.25, 0.5, 0.1717], ["Ge", 0.5, 0.25, 0.1717], ["Ge", 0.75, 0.0, 0.1717], ["Ge", 0.5, 0.75, 0.1717], ["Ge", 0.75, 0.5, 0.1717], ["Ge", 0.125, 0.125, 0.1288], ["Ge", 0.375, 0.375, 0.1288], ["Ge", 0.125, 0.625, 0.1288], ["Ge", 0.375, 0.875, 0.1288], ["Ge", 0.625, 0.125, 0.1288], ["Ge", 0.875, 0.375, 0.1288], ["Ge", 0.625, 0.625, 0.1288], ["Ge", 0.875, 0.875, 0.1288], ["Ge", 0.9967, 0.0087, 0.0871], ["Ge", 0.2588, 0.2465, 0.0842], ["Ge", 0.9996, 0.5001, 0.0849], ["Ge", 0.2504, 0.7544, 0.0833], ["Ge", 0.4964, 0.9998, 0.0845], ["Ge", 0.7493, 0.2578, 0.0854], ["Ge", 0.493, 0.5032, 0.0824], ["Ge", 0.7495, 0.7486, 0.0869], ["Ge", 0.1307, 0.3747, 0.0445], ["Ge", 0.3893, 0.1296, 0.0374], ["Ge", 0.1214, 0.89, 0.0447], ["Ge", 0.3773, 0.6381, 0.0359], ["Ge", 0.6229, 0.3741, 0.0405], ["Ge", 0.8863, 0.1447, 0.0432], ["Ge", 0.6218, 0.8688, 0.0443], ["Ge", 0.8763, 0.6325, 0.0428], ["Ge", 0.0334, 0.2439, 0.9949], ["Ge", 0.2384, 0.018, 0.9998], ["Ge", 0.9638, 0.799, 0.0048], ["Ge", 0.2249, 0.5177, 0.0013], ["Ge", 0.5553, 0.2158, 0.9916], ["Ge", 0.7534, 0.0074, 0.013], ["Ge", 0.5392, 0.7352, 0.9901], ["Ge", 0.7363, 0.5191, 0.0023], ["Mg", 0.3998, 0.4076, 0.51], ["O", 0.5151, 0.7966, 0.941], ["Ta", 0.5848, 0.6123, 0.7552], ["Ta", 0.6305, 0.879, 0.7896], ["O", 0.5916, 0.0403, 0.896], ["Mg", 0.9786, 0.9062, 0.9128], ["O", 0.3286, 0.9219, 0.7364], ["O", 0.3979, 0.2602, 0.5965], ["Ta", 0.4591, 0.6625, 0.541], ["O", 0.8765, 0.6222, 0.6078], ["O", 0.7336, 0.4014, 0.8819], ["Mg", 0.3856, 0.4145, 0.6257], ["O", 0.3231, 0.7934, 0.6567], ["O", 0.7539, 0.2031, 0.4741], ["Mg", 0.5477, 0.1906, 0.8094], ["O", 0.1405, 0.2416, 0.8247], ["Mg", 0.5953, 0.9367, 0.5264], ["Mg", 0.6643, 0.3795, 0.7556], ["O", 0.5495, 0.0325, 0.4743], ["O", 0.2829, 0.2683, 0.4913], ["O", 0.5789, 0.1046, 0.5505], ["Ta", 0.8247, 0.9824, 0.5816], ["O", 0.7132, 0.4191, 0.5971], ["O", 0.1188, 0.9322, 0.8166], ["Mg", 0.0447, 0.0498, 0.6667], ["O", 0.9324, 0.7451, 0.5202], ["O", 0.8691, 0.1352, 0.5675], ["Mg", 0.1191, 0.759, 0.8314], ["O", 0.4864, 0.2518, 0.8593], ["O", 0.8056, 0.9362, 0.9103], ["Mg", 0.8077, 0.6803, 0.7108], ["O", 0.1625, 0.204, 0.5676], ["Mg", 0.8584, 0.8643, 0.4883], ["Mg", 0.4281, 0.3471, 0.7282], ["O", 0.3216, 0.0597, 0.8192], ["Ta", 0.2168, 0.9957, 0.8586], ["Ta", 0.5138, 0.1443, 0.6001], ["O", 0.2914, 0.1193, 0.8928], ["O", 0.6589, 0.0938, 0.9797], ["O", 0.5051, 0.7561, 0.7779], ["O", 0.1051, 0.3069, 0.7162], ["O", 0.9526, 0.3883, 0.5715], ["Ta", 0.3596, 0.0713, 0.7604], ["O", 0.8603, 0.9127, 0.9891], ["Mg", 0.0774, 0.9967, 0.7629], ["Ta", 0.6601, 0.8786, 0.6485], ["Mg", 0.1682, 0.617, 0.5099], ["O", 0.288, 0.8605, 0.8744], ["Ta", 0.0769, 0.6434, 0.9209], ["O", 0.1207, 0.4396, 0.7888], ["O", 0.6694, 0.8984, 0.589], ["O", 0.8136, 0.377, 0.6627], ["Mg", 0.4576, 0.1445, 0.9039], ["O", 0.7953, 0.0089, 0.6383], ["Mg", 0.5631, 0.3722, 0.8928], ["Mg", 0.3417, 0.8096, 0.9274], ["Mg", 0.8681, 0.113, 0.5052], ["O", 0.4743, 0.4807, 0.562], ["Mg", 0.3561, 0.9637, 0.6728], ["O", 0.0014, 0.2266, 0.5077], ["O", 0.4484, 0.6551, 0.7137], ["O", 0.9967, 0.6521, 0.8122], ["O", 0.2059, 0.7045, 0.7839], ["Ta", 0.0909, 0.592, 0.7645], ["O", 0.9146, 0.3371, 0.7694], ["O", 0.5873, 0.3178, 0.7083], ["O", 0.0282, 0.4546, 0.6484], ["O", 0.4888, 0.8061, 0.5188], ["Mg", 0.1886, 0.4735, 0.6754], ["Mg", 0.6279, 0.8664, 0.9014], ["Mg", 0.9336, 0.3931, 0.5105], ["O", 0.1974, 0.1272, 0.7509], ["Mg", 0.0013, 0.2292, 0.5887], ["Ta", 0.0664, 0.2731, 0.7714], ["O", 0.9392, 0.6121, 0.7382], ["O", 0.2883, 0.5646, 0.6359], ["O", 0.6254, 0.186, 0.6381], ["O", 0.3662, 0.8873, 0.4465], ["O", 0.1602, 0.5535, 0.8768], ["Mg", 0.8431, 0.635, 0.7907], ["O", 0.6478, 0.8527, 0.8431], ["O", 0.4511, 0.5027, 0.8913], ["O", 0.892, 0.3786, 0.4469], ["O", 0.0521, 0.5058, 0.4834], ["Mg", 0.1574, 0.2003, 0.9184], ["O", 0.1443, 0.1354, 0.977], ["O", 0.951, 0.5357, 0.9112], ["Mg", 0.7952, 0.182, 0.6561], ["O", 0.7209, 0.7373, 0.7649], ["O", 0.8154, 0.214, 0.9258], ["Ta", 0.6414, 0.4529, 0.5479], ["O", 0.7731, 0.9692, 0.524], ["O", 0.6439, 0.6232, 0.9767], ["Ta", 0.8703, 0.3806, 0.9143], ["Mg", 0.1055, 0.4076, 0.8496], ["Mg", 0.2663, 0.1335, 0.6068], ["O", 0.1729, 0.7557, 0.4747], ["O", 0.6298, 0.6245, 0.5403], ["O", 0.9594, 0.9891, 0.4717], ["O", 0.4085, 0.1292, 0.7076], ["O", 0.3392, 0.5807, 0.5102], ["O", 0.1772, 0.586, 0.7171], ["Mg", 0.3187, 0.2416, 0.8395], ["O", 0.716, 0.5175, 0.7906], ["Mg", 0.8041, 0.1426, 0.7722], ["O", 0.5945, 0.593, 0.4459], ["Mg", 0.6459, 0.4293, 0.6679], ["Mg", 0.5894, 0.1455, 0.6991], ["O", 0.1639, 0.0061, 0.5212], ["Ta", 0.8895, 0.4632, 0.6169], ["O", 0.5105, 0.5106, 0.6466], ["Mg", 0.2417, 0.2067, 0.6956], ["O", 0.0987, 0.5745, 0.9764], ["Mg", 0.8311, 0.9685, 0.7151], ["O", 0.8018, 0.433, 0.9645], ["O", 0.4047, 0.4001, 0.4474], ["O", 0.56, 0.9711, 0.6775], ["Mg", 0.1005, 0.8464, 0.5207], ["Mg", 0.6002, 0.1805, 0.4978], ["O", 0.4093, 0.0272, 0.614], ["Mg", 0.2422, 0.716, 0.6086], ["O", 0.2408, 0.3488, 0.8868], ["O", 0.9613, 0.8975, 0.5855], ["O", 0.7383, 0.7613, 0.4717], ["O", 0.3171, 0.3542, 0.6793], ["O", 0.6947, 0.2588, 0.7947], ["O", 0.7835, 0.4781, 0.5172], ["O", 0.8129, 0.1125, 0.848], ["O", 0.9479, 0.334, 0.8621], ["O", 0.7614, 0.9648, 0.7713], ["O", 0.523, 0.2617, 0.9423], ["O", 0.2917, 0.9368, 0.9606], ["Mg", 0.7869, 0.6497, 0.514], ["O", 0.5032, 0.4746, 0.7639], ["O", 0.2095, 0.0775, 0.6573], ["Mg", 0.9847, 0.1541, 0.8454], ["O", 0.057, 0.7738, 0.8855], ["O", 0.9777, 0.1278, 0.7843], ["O", 0.0094, 0.7794, 0.9546], ["O", 0.7651, 0.131, 0.712], ["O", 0.9689, 0.1945, 0.6463], ["O", 0.776, 0.8257, 0.6845], ["O", 0.4033, 0.2389, 0.778], ["O", 0.5683, 0.3395, 0.5132], ["O", 0.0673, 0.0539, 0.8883], ["O", 0.5273, 0.0194, 0.7816], ["Mg", 0.7974, 0.3721, 0.8238], ["Mg", 0.9743, 0.7264, 0.5766], ["Ta", 0.7513, 0.0863, 0.8979], ["O", 0.9983, 0.9662, 0.7129], ["Ta", 0.4311, 0.657, 0.6564], ["Ta", 0.1528, 0.1629, 0.511], ["O", 0.0212, 0.3016, 0.9446], ["O", 0.2608, 0.6567, 0.9299], ["O", 0.6757, 0.5673, 0.7093], ["O", 0.4073, 0.7062, 0.5909], ["Mg", 0.3387, 0.7526, 0.7494], ["O", 0.5768, 0.739, 0.6447], ["Mg", 0.9648, 0.3303, 0.686], ["O", 0.3039, 0.4368, 0.9633], ["O", 0.1456, 0.1354, 0.448], ["O", 0.1411, 0.7168, 0.5615], ["Ta", 0.3012, 0.4941, 0.909]]}, "structure_after_r2scan": {"lattice_angstrom": [[11.361, 0.0, 0.0], [0.0, 11.361, 0.0], [0.0, 0.0, 33.075]], "sites_fractional": [["Ge", 0.0288, 0.028, 0.4257], ["Ge", 0.286, 0.2735, 0.4336], ["Ge", 0.9955, 0.4794, 0.432], ["Ge", 0.2557, 0.7742, 0.4295], ["Ge", 0.4782, 0.9689, 0.4306], ["Ge", 0.782, 0.2633, 0.4276], ["Ge", 0.4928, 0.4911, 0.417], ["Ge", 0.6904, 0.6943, 0.4266], ["Ge", 0.1357, 0.3738, 0.3894], ["Ge", 0.382, 0.1235, 0.39], ["Ge", 0.1247, 0.8782, 0.3847], ["Ge", 0.3629, 0.6296, 0.3855], ["Ge", 0.6324, 0.3649, 0.3845], ["Ge", 0.8835, 0.1269, 0.3837], ["Ge", 0.6151, 0.8622, 0.3866], ["Ge", 0.8699, 0.6177, 0.3908], ["Ge", 0.0066, 0.2543, 0.3429], ["Ge", 0.2522, 0.0046, 0.3439], ["Ge", 0.9949, 0.7479, 0.3452], ["Ge", 0.247, 0.4998, 0.3429], ["Ge", 0.5006, 0.2448, 0.3434], ["Ge", 0.7487, 0.9956, 0.3451], ["Ge", 0.4934, 0.7468, 0.3418], ["Ge", 0.7533, 0.4975, 0.3432], ["Ge", 0.125, 0.125, 0.3005], ["Ge", 0.375, 0.375, 0.3005], ["Ge", 0.125, 0.625, 0.3005], ["Ge", 0.375, 0.875, 0.3005], ["Ge", 0.625, 0.125, 0.3005], ["Ge", 0.875, 0.375, 0.3005], ["Ge", 0.625, 0.625, 0.3005], ["Ge", 0.875, 0.875, 0.3005], ["Ge", 0.0, 0.0, 0.2576], ["Ge", 0.25, 0.25, 0.2576], ["Ge", 0.0, 0.5, 0.2576], ["Ge", 0.25, 0.75, 0.2576], ["Ge", 0.5, 0.0, 0.2576], ["Ge", 0.75, 0.25, 0.2576], ["Ge", 0.5, 0.5, 0.2576], ["Ge", 0.75, 0.75, 0.2576], ["Ge", 0.125, 0.375, 0.2147], ["Ge", 0.375, 0.125, 0.2147], ["Ge", 0.125, 0.875, 0.2147], ["Ge", 0.375, 0.625, 0.2147], ["Ge", 0.625, 0.375, 0.2147], ["Ge", 0.875, 0.125, 0.2147], ["Ge", 0.625, 0.875, 0.2147], ["Ge", 0.875, 0.625, 0.2147], ["Ge", 0.0, 0.25, 0.1717], ["Ge", 0.25, 0.0, 0.1717], ["Ge", 0.0, 0.75, 0.1717], ["Ge", 0.25, 0.5, 0.1717], ["Ge", 0.5, 0.25, 0.1717], ["Ge", 0.75, 0.0, 0.1717], ["Ge", 0.5, 0.75, 0.1717], ["Ge", 0.75, 0.5, 0.1717], ["Ge", 0.125, 0.125, 0.1288], ["Ge", 0.375, 0.375, 0.1288], ["Ge", 0.125, 0.625, 0.1288], ["Ge", 0.375, 0.875, 0.1288], ["Ge", 0.625, 0.125, 0.1288], ["Ge", 0.875, 0.375, 0.1288], ["Ge", 0.625, 0.625, 0.1288], ["Ge", 0.875, 0.875, 0.1288], ["Ge", 0.9973, 0.0071, 0.0878], ["Ge", 0.2587, 0.2461, 0.0851], ["Ge", 0.9989, 0.4997, 0.0857], ["Ge", 0.2511, 0.7525, 0.0843], ["Ge", 0.4972, 0.998, 0.0852], ["Ge", 0.7495, 0.2564, 0.0863], ["Ge", 0.4916, 0.5003, 0.0829], ["Ge", 0.7499, 0.747, 0.0871], ["Ge", 0.1274, 0.3712, 0.0457], ["Ge", 0.3865, 0.1256, 0.0386], ["Ge", 0.1228, 0.8868, 0.046], ["Ge", 0.3708, 0.6315, 0.0361], ["Ge", 0.6206, 0.3695, 0.0416], ["Ge", 0.8827, 0.14, 0.0443], ["Ge", 0.6193, 0.8646, 0.0447], ["Ge", 0.8761, 0.6296, 0.0428], ["Ge", 0.0307, 0.237, 0.9978], ["Ge", 0.2369, 0.0146, 0.0014], ["Ge", 0.9676, 0.7955, 0.0067], ["Ge", 0.2171, 0.5125, 0.0015], ["Ge", 0.5519, 0.2081, 0.9933], ["Ge", 0.7534, 0.0006, 0.0142], ["Ge", 0.5308, 0.7289, 0.9924], ["Ge", 0.7315, 0.5165, 0.005], ["Mg", 0.397, 0.3922, 0.5086], ["O", 0.5013, 0.7835, 0.9431], ["Ta", 0.567, 0.5952, 0.7573], ["Ta", 0.6162, 0.8604, 0.7919], ["O", 0.5715, 0.0259, 0.9001], ["Mg", 0.9588, 0.8949, 0.915], ["O", 0.3194, 0.9039, 0.7363], ["O", 0.3851, 0.2491, 0.5965], ["Ta", 0.4586, 0.6443, 0.5401], ["O", 0.8687, 0.6018, 0.6006], ["O", 0.7189, 0.3836, 0.8852], ["Mg", 0.3721, 0.395, 0.6295], ["O", 0.3154, 0.777, 0.6549], ["O", 0.7504, 0.189, 0.4729], ["Mg", 0.5308, 0.1637, 0.8139], ["O", 0.1207, 0.2249, 0.8268], ["Mg", 0.5867, 0.922, 0.5271], ["Mg", 0.6296, 0.3595, 0.7625], ["O", 0.541, 0.0182, 0.4754], ["O", 0.2781, 0.2551, 0.4895], ["O", 0.574, 0.0943, 0.5513], ["Ta", 0.813, 0.9666, 0.5816], ["O", 0.7144, 0.3896, 0.5907], ["O", 0.0923, 0.9203, 0.8189], ["Mg", 0.029, 0.0296, 0.6658], ["O", 0.9318, 0.7424, 0.5198], ["O", 0.8638, 0.1168, 0.5662], ["Mg", 0.0893, 0.7458, 0.8318], ["O", 0.4678, 0.2342, 0.8621], ["O", 0.7851, 0.9254, 0.9157], ["Mg", 0.7894, 0.6681, 0.7122], ["O", 0.1558, 0.1832, 0.5662], ["Mg", 0.8511, 0.855, 0.487], ["Mg", 0.407, 0.3269, 0.7299], ["O", 0.3037, 0.0399, 0.8207], ["Ta", 0.1951, 0.9836, 0.8601], ["Ta", 0.5032, 0.1356, 0.6], ["O", 0.2701, 0.1082, 0.8936], ["O", 0.6551, 0.0852, 0.9804], ["O", 0.4893, 0.7388, 0.7799], ["O", 0.0746, 0.281, 0.7192], ["O", 0.9513, 0.3686, 0.5699], ["Ta", 0.3435, 0.0528, 0.7616], ["O", 0.8665, 0.9108, 0.9912], ["Mg", 0.0555, 0.9877, 0.7646], ["Ta", 0.6468, 0.8646, 0.6481], ["Mg", 0.1685, 0.6008, 0.5081], ["O", 0.2611, 0.8488, 0.8783], ["Ta", 0.0642, 0.6329, 0.9218], ["O", 0.1143, 0.4251, 0.7898], ["O", 0.6591, 0.8782, 0.5881], ["O", 0.7998, 0.3643, 0.6608], ["Mg", 0.4359, 0.1292, 0.9073], ["O", 0.7719, 0.0004, 0.637], ["Mg", 0.547, 0.3565, 0.8937], ["Mg", 0.3272, 0.8003, 0.9303], ["Mg", 0.863, 0.0981, 0.5046], ["O", 0.4768, 0.4644, 0.559], ["Mg", 0.3459, 0.9474, 0.6733], ["O", 0.9969, 0.2109, 0.5064], ["O", 0.4325, 0.6411, 0.7143], ["O", 0.9785, 0.6238, 0.8141], ["O", 0.1825, 0.6952, 0.7842], ["Ta", 0.0752, 0.5765, 0.7651], ["O", 0.8981, 0.3386, 0.7808], ["O", 0.5695, 0.3008, 0.7123], ["O", 0.0164, 0.4385, 0.6466], ["O", 0.4833, 0.7897, 0.5185], ["Mg", 0.1737, 0.4647, 0.6738], ["Mg", 0.6138, 0.853, 0.9031], ["Mg", 0.9323, 0.3782, 0.5089], ["O", 0.1833, 0.1063, 0.7529], ["Mg", 0.9945, 0.2088, 0.5874], ["Ta", 0.0416, 0.2639, 0.7752], ["O", 0.923, 0.5987, 0.739], ["O", 0.2789, 0.5486, 0.6358], ["O", 0.6067, 0.18, 0.6401], ["O", 0.3594, 0.8791, 0.4463], ["O", 0.148, 0.5462, 0.8775], ["Mg", 0.8251, 0.6093, 0.7913], ["O", 0.6345, 0.8359, 0.8453], ["O", 0.4378, 0.4895, 0.8913], ["O", 0.8907, 0.3654, 0.446], ["O", 0.0486, 0.4936, 0.4826], ["Mg", 0.1388, 0.1914, 0.9192], ["O", 0.1402, 0.1301, 0.9793], ["O", 0.9418, 0.5221, 0.9147], ["Mg", 0.7784, 0.1693, 0.6562], ["O", 0.7058, 0.7199, 0.7667], ["O", 0.8059, 0.2039, 0.9322], ["Ta", 0.6416, 0.4363, 0.5433], ["O", 0.7646, 0.9549, 0.5236], ["O", 0.6383, 0.6203, 0.9799], ["Ta", 0.8566, 0.3656, 0.9178], ["Mg", 0.0889, 0.3993, 0.8511], ["Mg", 0.2558, 0.1199, 0.6078], ["O", 0.1703, 0.7368, 0.4716], ["O", 0.6302, 0.6098, 0.5402], ["O", 0.9477, 0.979, 0.4683], ["O", 0.3917, 0.1152, 0.7093], ["O", 0.337, 0.5642, 0.5093], ["O", 0.1623, 0.5681, 0.718], ["Mg", 0.3016, 0.2262, 0.8403], ["O", 0.6895, 0.5007, 0.7934], ["Mg", 0.7795, 0.1235, 0.7728], ["O", 0.5884, 0.585, 0.4463], ["Mg", 0.6334, 0.4135, 0.6736], ["Mg", 0.5721, 0.1309, 0.6998], ["O", 0.153, 0.9891, 0.5179], ["Ta", 0.8787, 0.4448, 0.6131], ["O", 0.4996, 0.4902, 0.6484], ["Mg", 0.2189, 0.187, 0.6977], ["O", 0.0871, 0.5687, 0.9793], ["Mg", 0.815, 0.9538, 0.7164], ["O", 0.7907, 0.4282, 0.9669], ["O", 0.3981, 0.3926, 0.446], ["O", 0.5445, 0.9555, 0.677], ["Mg", 0.0976, 0.8276, 0.5163], ["Mg", 0.5974, 0.1644, 0.4973], ["O", 0.4002, 0.0175, 0.614], ["Mg", 0.2408, 0.6991, 0.606], ["O", 0.2245, 0.3393, 0.8879], ["O", 0.9467, 0.8814, 0.592], ["O", 0.7337, 0.7471, 0.4731], ["O", 0.293, 0.3361, 0.681], ["O", 0.676, 0.2378, 0.7986], ["O", 0.7849, 0.4681, 0.5139], ["O", 0.7912, 0.1031, 0.8563], ["O", 0.9362, 0.3196, 0.8671], ["O", 0.7461, 0.9479, 0.7727], ["O", 0.5134, 0.2476, 0.9441], ["O", 0.2975, 0.938, 0.9622], ["Mg", 0.7888, 0.6396, 0.5157], ["O", 0.4784, 0.4603, 0.7649], ["O", 0.1948, 0.06, 0.6576], ["Mg", 0.9619, 0.1395, 0.8484], ["O", 0.0235, 0.7568, 0.8859], ["O", 0.9521, 0.1182, 0.7864], ["O", 0.0154, 0.7769, 0.9567], ["O", 0.7481, 0.1158, 0.7126], ["O", 0.9547, 0.176, 0.645], ["O", 0.7628, 0.8142, 0.6847], ["O", 0.3907, 0.2187, 0.7807], ["O", 0.566, 0.3262, 0.508], ["O", 0.0472, 0.0412, 0.8909], ["O", 0.5121, 0.9993, 0.7845], ["Mg", 0.7793, 0.3524, 0.8276], ["Mg", 0.9728, 0.7169, 0.5761], ["Ta", 0.7293, 0.0768, 0.906], ["O", 0.9818, 0.955, 0.714], ["Ta", 0.4228, 0.6403, 0.6571], ["Ta", 0.1475, 0.1467, 0.5089], ["O", 0.0116, 0.2933, 0.9482], ["O", 0.2478, 0.6453, 0.9316], ["O", 0.6595, 0.5535, 0.7115], ["O", 0.4059, 0.6837, 0.5903], ["Mg", 0.322, 0.7363, 0.7505], ["O", 0.5688, 0.721, 0.6461], ["Mg", 0.954, 0.3136, 0.6818], ["O", 0.2934, 0.4278, 0.9638], ["O", 0.1393, 0.1236, 0.4464], ["O", 0.1385, 0.7028, 0.5594], ["Ta", 0.2886, 0.4835, 0.9094]]}, "definitions": "The barrier for holes is the channel's valence edge less the insulator's, and that for electrons is the insulator's conduction edge less the channel's. By our own rule, the glass's valence edge passes over one filled level for every 20 anions, which in oxides usually puts it 0.2 to 0.7 eV under the highest, and with nitrogen can put it further. Its conduction edge passes over up to as many empty levels that are spread over fewer than ten atoms.", "run_times": ["r²SCAN and HSE06 on the channel's crystal in our DFT code (8 atoms): 44 s on 16 vCPUs (Intel Xeon).", "melt, quench and vibrations of the glass with PET-MAD, 6 runs (115 atoms): 2,219 to 2,625 s each on 4 vCPUs (AMD EPYC).", "r²SCAN relaxation of the glass in our DFT code, 6 runs (115 atoms): 159 to 523 s each on 16 vCPUs (AMD EPYC).", "levels of the glass in our DFT code, once with HSE06 and twice with dielectric-dependent PBE0, 6 runs (115 atoms): 299 to 588 s each on 16 vCPUs (AMD EPYC).", "melt and quench of the insulator on the channel with PET-MAD, 10 runs (251 atoms): 782 to 1,534 s each on 16 vCPUs (AMD EPYC, Intel Xeon).", "r²SCAN relaxation of the stack in our DFT code, 10 runs (251 atoms): 276 to 658 s each on 16 vCPUs (AMD EPYC, Intel Xeon)."]}